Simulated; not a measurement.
{"formula": "Co2FeAl", "space_group": "Fm-3m", "property": "core-level shift in X-ray photoemission", "of": {"line": "Co 2p", "reference": "CoTe₂, in space group 164"}, "method": {"name": "r²SCAN without spin–orbit coupling, with a core electron lifted to the Fermi level on one atom in a supercell of 32 atoms, and the valence electrons relaxed (ΔSCF). Our own script subtracts the reference crystal's result", "program": "VASP 6.6.1", "known_error": "Our only tests on magnets were ten lines of Fe, Co, Ni, NiO, Co₃Sn₂S₂, CuBi₂O₄ and VN (to which r²SCAN gives moments), of which divalent Cu's lay 1.5 eV below the measured one, and the others from 0.7 below to 0.4 above, while in ionic oxides without moments most lines were about 1 eV too high."}, "notes": ["A positive shift is a higher binding energy than the reference's. The initial-state part is from the level's depth in the ground state, and the screening part is positive where the hole is screened less well than in the reference. Satellites, vibrations and surfaces are left out.", "The level's depth is from the crystal's own cell, and the screening part from two runs of the supercell with the same settings, with the hole and without. There the hole's atom is a species of its own, and the others may have softer PAW files.", "The reference was calculated at its structure as relaxed in r²SCAN+rVV10.", "The remaining notes are on the crystal's structure and ground state.", "r²SCAN can give a metal moments that are too large, or that the real one lacks, and can choose the wrong order."], "caution": "Some of these results are doubtful; see the notes after them.", "values": {"binding_energy_from_the_fermi_level_eV": 778.2, "binding_energy_shift_eV": 0.14, "initial_state_part_eV": 0.19, "screening_part_eV": -0.05, "counted_from": "the Fermi level", "reference_counted_from": "the Fermi level"}, "structure": {"cell": {"a": 5.659}, "sites": [["Co", "8c", 0.25, 0.25, 0.25], ["Fe", "4a", 0, 0, 0], ["Al", "4b", 0.5, 0.5, 0.5]], "relaxed_in": "r²SCAN", "starting_structure": "a calculated one from the Materials Project"}, "ground_state": {"method": "r²SCAN", "program": "our DFT code", "energy_above_hull_meV_per_atom": 0, "magnetic_order": "ferromagnetic"}, "notes_on_the_results": {"notes": ["The spins were started in the crystal's ferromagnetic order. The reference, CoTe₂, is calculated with no moments allowed, so any shift includes what the moments themselves do. The calculated moment on Co, if it is real, would split the line into a multiplet. That is left out, since the level is averaged over both spins, so a spectrum's tallest peak may lie elsewhere. The hole changes its atom's valence moment from 1.3 to 0.6 μB. A real line then has satellites, and this is the energy of its best screened part."]}, "run_times": {"this_property": ["VASP, r²SCAN ground state with its core levels, 2 runs: 1.9 min (3 atoms, 3,600 k-points) and 1.9 min (4 atoms, 17×17×17 k-mesh, spin-polarised) on 16 vCPUs (AMD EPYC).", "VASP, r²SCAN ΔSCF core-level binding energy from a ground state and a core-hole run, 2 runs: 9.6 min (32 atoms, 4×4×4 k-mesh, spin-polarised) and 18 min (54 atoms, 25 k-points) on 16 vCPUs (AMD EPYC).", "Together these used 8.4 vCPU-hours.", "Its runs, timed or not, include those on its reference."]}}